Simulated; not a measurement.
{"formula": "CaZrGeO5", "space_group": "P-1", "property": "point defect", "of": {"defect": "Ge on Zr's site", "site": ["Zr", "1a", 0, 0, 0]}, "method": {"name": "r²SCAN supercell at one k-point, searched from several starting structures in PBEsol, corrected for its size, and set against HSE06's band edges", "program": "VASP 6.6.1, with our DFT code for the band edges and the permittivity, and pydefect 0.10.1 for the correction", "known_error": "This sort of defect wasn't checked systematically, but donors' levels deeper than 0.1 eV were 0.4 eV from measured ones on average, and anion vacancies' 0.6 eV, and localised holes were up to 0.8 eV too deep; formation energies were 0.5 eV off for Schottky and Frenkel pairs, nearly all in halides, and a like calculation of neutral oxygen vacancies was 0.8 eV off."}, "notes": ["An electron that might trap itself beside it wasn't sought. Only the nearest neighbours are listed, so longer bonds may be left out. HSE06 often makes so wide a gap too narrow, by a few tenths of an eV or, in the widest, by over 2 eV, so levels may lie further from one edge or both than is given, and one just inside the true gap may be missed. The edges' error also passes into the formation energies of charged states, and of those with a shallow or localised carrier.", "The remaining notes are on the crystal's structure and ground state.", "The gap in r²SCAN is typically 20 to 30% too narrow, by our tests."], "caution": "Some of these results are doubtful; see the notes after them.", "structure": {"cell": {"a": 5.579, "b": 5.79, "c": 7.469, "alpha": 104.42, "beta": 101.78, "gamma": 107.29}, "sites": [["Ca", "2i", 0.3462, 0.6811, 0.2052], ["Zr", "1a", 0, 0, 0], ["Zr", "1b", 0, 0, 0.5], ["Ge", "2i", 0.3148, 0.6747, 0.7508], ["O", "2i", 0.0734, 0.6627, 0.8728], ["O", "2i", 0.1028, 0.9303, 0.2509], ["O", "2i", 0.2829, 0.3748, 0.6045], ["O", "2i", 0.3112, 0.891, 0.6251], ["O", "2i", 0.3975, 0.2459, 0.0567]], "relaxed_in": "r²SCAN", "starting_structure": "a calculated one from the Materials Project"}, "values": {"host_band_gap_eV": 5.67, "stable_charges": [1, 0], "further_charges_may_be_stable": true, "transition_levels": [{"charges": "+1/0", "above_valence_band_eV": 1.29, "below_conduction_band_eV": 4.38, "kind": "hole localised at the defect"}], "formation_energy_with_fermi_level_at_valence_band_top_eV": {"+2": -0.48, "+1": -1.25, "0": 0.04}, "formation_energy_with_fermi_level_in_mid_gap_eV": 0.04, "growth_for_these_energies": {"favours_the_defect": "most", "chemical_potentials_from_elements_at_0_K_eV": {"Ge": 0.0, "Zr": -5.62}, "in_equilibrium_with": ["the phases into which the crystal would decompose, in its place", "solid ZrO₂ from the Materials Project", "solid CaGeO₃ from the Materials Project", "solid CaGe₂O₅ from the Materials Project"]}, "opposite_growth": {"chemical_potentials_from_elements_at_0_K_eV": {"Ge": 0.0, "Zr": -5.49}, "in_equilibrium_with": ["the phases into which the crystal would decompose, in its place", "solid ZrO₂ from the Materials Project", "solid CaGeO₃ from the Materials Project", "solid Ca₂GeO₄ from the Materials Project"], "adds_to_formation_energy_eV": 0.13}, "unpaired_electrons": {"+1": 1, "0": 0}, "capture_of_a_carrier": {"charge_before": 1, "captures": "electron", "zero_phonon_line_eV": 4.38, "relaxation_energy_eV": 1.41, "mean_phonon_energy_meV": 53, "huang_rhys_factor": 26.6, "classical_barrier_to_nonradiative_capture_eV": 1.56, "emission_peak_if_radiative_eV": 2.97, "emission_width_at_300_K_eV": 0.73}}, "ground_state": {"method": "r²SCAN", "program": "our DFT code", "energy_above_hull_meV_per_atom": 10, "magnetic_order": "none"}, "notes_on_the_results": {"notes": ["Charges from +2 to −2 were calculated, in a supercell of 80 atoms whose images lie 10.5 Å apart. There, at one mean-value k-point, away from Γ, VASP relaxed 19 defect structures with PBEsol, and then, with r²SCAN, the best at each charge that the defect held. A relaxation stops, often at its first step in the second functional, once it is predicted to gain under 4 meV more in the first or 8 meV in the second, and that gain is counted. One that runs out of steps may have up to 50 meV left. The size correction (after Kumagai and Oba) uses a static permittivity of 13 to 20 by axis. Of two sites it is on the one that is lowest at a charge of 0, by 0.27 eV in PBEsol. Its other charges were started only there, and on another site its levels may differ.", "Aligned by the mean electrostatic potential, HSE06's valence-band top lies 0.77 eV below r²SCAN's, and its conduction-band bottom 0.36 eV above r²SCAN's, whose gap is 4.54 eV with the supercell's settings. Unless it is said below, a deep level stays put while those edges move, so its depth changes by that edge's shift.", "At the level (+1/0) the hole is localised on a single O (one with 1 Ca, 1 Ge and 1 Zr neighbours). Its energy is taken from the orbital that it empties, in the distorted cell with that orbital filled, since r²SCAN would spread it out, and moves with the valence-band top from r²SCAN to HSE06.", "At a charge of 0, it has 6 O at 1.83 to 2.00 Å, where Zr had 6 O at 2.02 to 2.14 Å. At a charge of −2, it has 6 O at 2.12 to 2.34 Å, where Zr had 6 O at 2.02 to 2.14 Å. At a charge of +1 the defect has the localised hole. 77% of its orbital is on one O, with 10% on another O nearby. The first O's bond to Ge, of 1.83 Å, lengthens by 0.06 Å, its bond to Zr, of 2.07 Å, lengthens by 0.23 Å, and its bond to Ca, of 2.34 Å, lengthens by 0.08 Å. Farther out, one Ca at 5.48 Å moves most, by 0.34 Å outwards.", "At a charge of +2 it or the atoms near it can rearrange, but the best such structure that was found misses being stable by 0.77 eV where it comes nearest: it has 6 O at 1.77 to 1.98 Å, where Zr had 6 O at 2.02 to 2.14 Å, and one O atom has moved 0.9 Å off its site, and two O have formed a bond of 1.56 Å.", "These energies put the crystal 10 meV per atom above its competing phases of other formulas, which is within the functional's error, so it is taken as level with them, which narrows the chemical potentials' range or fixes them.", "At a charge of +1 the defect can capture an electron from the conduction-band bottom, which frees 4.38 eV. The atoms then move, by 4.0 amu^½ Å in mass-weighted distance, and give 1.41 eV to phonons, so the emission peaks at 2.97 eV. Of that relaxation, 0.40 eV is the correction for the cell's size, mostly for the ions' polarisation beyond it. The motion and its forces are only those within the cell. By the forces that set off that motion, the phonons' mean energy is 53 meV, and so the Huang–Rhys factor is 27. That makes the band 0.64 eV wide at half its height in the cold, and 0.73 eV at 300 K. The two states' parabolas cross 1.6 eV up, which is the classical barrier to capture without light. Any error in HSE06's gap passes into these energies. Stiff modes rule the phonons' mean energy, so the Huang–Rhys factor is a lower bound. The electron is taken from its band's edge, though by this method it first traps itself in this crystal, by 0.39 eV, which would lower the zero-phonon line by as much. In our tests in GaN, this method's emission peaks were 0.15 to 0.9 eV too low.", "At a charge of −2, but for the move of the conduction-band bottom to HSE06's, electrons are bound hardly more deeply than in the perfect crystal, if at all, and may lie on the host. So that charge isn't counted. By this method a hole also traps itself in the perfect crystal, by 1.11 eV, so no more than the rest of its depth binds it to the defect. Whether a charge more negative than 0 is stable isn't known, since that turns on an energy that this method can't give.", "These numbers aren't settled, and are only for information. With the Fermi level at the valence-band top, the formation energy came out at 5.97 eV at a charge of −1 and 10.42 eV at −2. Counted from the valence-band top, the runs put the level (0/−2) at 5.19 eV.", "O₂ is taken as no richer than at 1000 K and 1 bar, and all else is at 0 K. With the Fermi level less than 1.25 eV above the valence-band top its energy is below zero, so it would form until it had pushed the Fermi level back."]}, "run_times": {"this_property": ["Our DFT code, r²SCAN single point (16 atoms, 48 k-points): 13 s on 4 vCPUs (AMD EPYC).", "Our DFT code, HSE06 single point with band energies (16 atoms, 36 k-points, bands at 2 k-points): 76 s on 16 vCPUs (AMD EPYC).", "Our DFT code, r²SCAN single point with band energies (16 atoms, 120 k-points, bands at 4 k-points): 9 s on 16 vCPUs (AMD EPYC).", "Our DFT code, r²SCAN DFPT Γ-point phonons, permittivity and Born charges with their ground state (16 atoms, 48 k-points, further k-points of its own for the field's response): 41 s on 16 vCPUs (AMD EPYC).", "pydefect, finite-size charge corrections, 22 runs: 2 to 7 s each on 4 vCPUs (AMD EPYC), summing to 68 s.", "Its runs, timed or not, include those on the perfect crystal, and any on an element, but not those behind its hull of competing phases."]}}